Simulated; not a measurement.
{"formula": "C9H14O5", "space_group": "P2_1", "property": "effective masses", "method": {"name": "r²SCAN+rVV10 without spin–orbit coupling or phonons, as the bare bands' conductivity masses, averaged over each edge's carriers at 300 K", "program": "The DFT code and BoltzTraP2 26.3.1"}, "notes": ["A carrier's mass is the harmonic mean over directions.", "The distance to the next band is the least at one k-point, among the states within 0.1 eV of the edge.", "A density-of-states mass gives the effective density of states at 300 K, and can lie under the conductivity mass where a band isn't parabolic.", "Values are capped at 50 mₑ. A heavier mass is only rough, and the interpolation's noise can make it far too light.", "Coordinates of k are in the reciprocal axes of the conventional cell.", "The remaining notes are on the crystal's structure and ground state.", "In a crystal of molecules, the gap in r²SCAN+rVV10 was typically 35 to 45% narrower than by G₀W₀ in our tests."], "caution": "Some of these results are doubtful; see the notes after them.", "values": {"electron_mass_mₑ": 14, "electron_masses_by_direction_mₑ": {"along b": 5.5, "at 4° from a": 37, "at 4° from the normal to the ab plane": "over 50"}, "electron_density_of_states_mass_mₑ": 18, "effective_density_of_conduction_states_at_300_K_per_cm3": 1.9e+21, "conduction_bottom_at": "near k = (0, 0.39, 0.5)", "distance_to_the_next_conduction_band_eV": 0.0, "hole_mass_mₑ": 28, "hole_masses_by_direction_mₑ": {"along b": 19, "at 2° from [10−1]": 20, "at 16° from [101]": "over 50"}, "hole_density_of_states_mass_mₑ": 18, "effective_density_of_valence_states_at_300_K_per_cm3": 2e+21, "valence_top_at": "near k = (0.25, 0, 0.33)", "distance_to_the_next_valence_band_eV": 0.0}, "structure": {"cell": {"a": 8.191, "b": 5.864, "c": 10.33, "beta": 110.66}, "sites": [["C", "2a", -0.0002, 0, 0.2575], ["C", "2a", 0.0989, 0.4897, 0.6442], ["C", "2a", 0.1527, 0.0904, 0.9022], ["C", "2a", 0.2372, 0.3252, 0.9179], ["C", "2a", 0.2548, 0.3274, 0.6906], ["C", "2a", 0.3327, 0.6851, 0.6251], ["C", "2a", 0.3568, 0.3704, 0.0644], ["C", "2a", 0.3732, 0.4302, 0.6204], ["C", "2a", 0.4349, 0.8791, 0.3151], ["H", "2a", 0.0108, 0.4497, 0.5397], ["H", "2a", 0.079, 0.1544, 0.2759], ["H", "2a", 0.0878, 0.8526, 0.2787], ["H", "2a", 0.072, 0.0797, 0.9665], ["H", "2a", 0.0712, 0.0506, 0.7958], ["H", "2a", 0.2202, 0.1514, 0.6576], ["H", "2a", 0.254, 0.9599, 0.9354], ["H", "2a", 0.2841, 0.3574, 0.1345], ["H", "2a", 0.3653, 0.9778, 0.3686], ["H", "2a", 0.3982, 0.3592, 0.4429], ["H", "2a", 0.413, 0.5406, 0.0725], ["H", "2a", 0.3855, 0.9242, 0.2059], ["H", "2a", 0.4122, 0.6981, 0.3254], ["H", "2a", 0.4617, 0.2447, 0.094], ["O", "2a", 0.1124, 0.5047, 0.8828], ["O", "2a", 0.1772, 0.7129, 0.638], ["O", "2a", 0.3016, 0.37, 0.4775], ["O", "2a", 0.3449, 0.346, 0.8352], ["O", "2a", 0.418, 0.8469, 0.6127]], "relaxed_in": "r²SCAN+rVV10", "starting_structure": "a measured one from the Crystallography Open Database"}, "ground_state": {"method": "r²SCAN+rVV10", "program": "dft", "energy_above_hull_meV_per_atom": 190, "magnetic_order": "none"}, "notes_on_the_results": {"notes": ["Electrons, whose edge lies at a point near k = (0, 0.39, 0.5): 5.52 mₑ along b, 36.6 at 4° from a and 100 at 4° from the normal to the ab plane, with a harmonic mean of 13.7. Their density-of-states mass, with all bands and valleys, is 18.2 mₑ. At the edge's own wavevector, the next band lies 0.06 eV higher. Among the states within 0.1 eV of the edge, that vertical distance falls to zero.", "Holes, whose edge lies at a point near k = (0.25, 0, 0.33): 18.7 mₑ along b, 20.4 at 2° from [10−1] and 220 at 16° from [101], with a harmonic mean of 28.0. Their density-of-states mass, with all bands and valleys, is 18.2 mₑ. At the edge's own wavevector, the next band lies 0.10 eV lower. Among the states within 0.1 eV of the edge, that vertical distance falls to zero.", "HSE06 puts the valence top at zone-boundary point k = (0, 0, 0.5), so the holes' masses may differ from these.", "The remaining notes are on the crystal's structure and ground state.", "Its volume ends 6% smaller than in the measured structure from which it began. The calculation leaves out thermal and zero-point expansion."], "on_the_method": {"known_error": "We have no test on crystals of molecules or on bands as narrow as its electrons' and holes', whose masses depend strongly on the functional, and whose real carriers often hop as small polarons."}}, "run_times": {"this_property": ["r²SCAN+rVV10 single point with band energies, 6 runs (56 atoms, 24 k-points): from 9 s (bands at 2 k-points) to 1.8 min (bands at 320 k-points) on 16 vCPUs (AMD EPYC), summing to 5.0 min.", "BoltzTraP2, band interpolation and Boltzmann transport (56 atoms, 7 bands, 316 irreducible k-points): 4 s on 4 vCPUs (AMD EPYC).", "Together these used 81 vCPU-minutes."]}}